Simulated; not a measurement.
{"formula": "Sr3Ga2P4", "space_group": "Pnnm", "property": "Seebeck coefficient against doping and temperature", "of": {"carriers": "holes"}, "method": {"name": "Boltzmann equation at a constant relaxation time, on HSE06's bands with spin–orbit coupling, as our own script fitted them to its levels and r²SCAN's", "program": "The DFT code and BoltzTraP2 26.3.1", "known_error": "In our tests on 16 doped crystals with gaps under 1 eV in r²SCAN, it missed 66 measured coefficients by 20 μV/K in the median, and nine in ten by under 70. Our checks add no k-points between the lines that a note describes, so a value can occasionally be off by several times what they show, above all where many bands cross near an edge, as in a supercell."}, "notes": ["Each mass is that of one parabolic band with as many holes and the same conductivity or Seebeck coefficient.", "While one sign of carrier conducts, the coefficient depends on how the relaxation time changes with energy, and not on its length. The second set of values has scattering in proportion to the density of states, which in doped crystals missed measurements by more, nearly always falling short, and sometimes had the wrong sign.", "The highest power factor is sought among the dopings of 10¹⁷ to 10²¹ per cm³ that give the coefficient the carriers' own sign, and leave the Fermi level within 0.5 eV of the gap.", "Doping only moves the Fermi level in the static crystal's bands, which is crude at 10²¹ per cm³. Phonon drag and polarons are left out, and whether the crystal can be so doped or so heated isn't calculated."], "caution": "Some of these results are doubtful; see the notes after them.", "values": {"net_doping_per_cm3": [1e+18, 1e+19, 1e+20, 1e+21], "seebeck_coefficient_microvolt_per_K": {"300 K": [453, 260, 99, 25], "600 K": [551, 355, 173, 52], "900 K": [605, 414, 225, 78]}, "seebeck_coefficient_with_scattering_by_density_of_states_microvolt_per_K": {"300 K": [400, 209, 56, 4], "600 K": [489, 292, 111, 9], "900 K": [536, 345, 156, 21]}, "seebeck_coefficient_by_axis_microvolt_per_K": {"a": {"300 K": [473, 279, 117, 59], "600 K": [605, 409, 234, 108], "900 K": [686, 501, 313, 144]}, "b": {"300 K": [456, 263, 98, null], "600 K": [544, 347, 161, null], "900 K": [590, 394, 201, null]}, "c": {"300 K": [452, 258, 98, 24], "600 K": [550, 354, 173, 49], "900 K": [602, 413, 224, 74]}}, "conductivity_over_relaxation_time_1e18_per_ohm_m_s": {"300 K": [0.065, 0.64, 5.6, 32], "600 K": [0.054, 0.54, 4.9, 30], "900 K": [0.046, 0.45, 4.3, 28]}, "conductivity_over_relaxation_time_by_axis_1e18_per_ohm_m_s": {"a": {"300 K": [0.0063, 0.063, 0.64, 12], "600 K": [0.0068, 0.068, 0.7, 11], "900 K": [0.008, 0.08, 0.83, 11]}, "b": {"300 K": [0.044, 0.44, 3.9, null], "600 K": [0.037, 0.36, 3.3, null], "900 K": [0.029, 0.29, 2.6, null]}, "c": {"300 K": [0.15, 1.4, 12, 71], "600 K": [0.12, 1.2, 11, 67], "900 K": [0.1, 0.99, 9.3, 61]}}, "undoped_seebeck_coefficient_microvolt_per_K": {"600 K": -219, "900 K": -198}, "undoped_seebeck_coefficient_with_scattering_by_density_of_states_microvolt_per_K": {"600 K": -113, "900 K": -193}, "undoped_seebeck_coefficient_by_axis_microvolt_per_K": {"a": {"600 K": -648, "900 K": -343}, "b": {"600 K": 536, "900 K": 348}, "c": {"600 K": -300, "900 K": -263}}, "undoped_conductivity_over_relaxation_time_1e18_per_ohm_m_s": {"600 K": 7e-05, "900 K": 0.0059}, "undoped_conductivity_over_relaxation_time_by_axis_1e18_per_ohm_m_s": {"a": {"600 K": 1.6e-05, "900 K": 0.0014}, "b": {"600 K": 2.7e-05, "900 K": 0.0021}, "c": {"600 K": 0.00017, "900 K": 0.014}}, "undoped_carriers_of_each_sign_per_cm3": {"600 K": 530000000000000.0, "900 K": 5e+16}, "fermi_level_below_the_valence_band_top_eV": {"300 K": [-0.07, -0.01, 0.09, 0.33], "600 K": [-0.21, -0.08, 0.06, 0.32], "900 K": [-0.37, -0.19, 0.01, 0.3]}, "conductivity_mass_in_electron_masses": {"300 K": [0.43, 0.44, 0.51, 0.87], "600 K": [0.52, 0.52, 0.57, 0.92], "900 K": [0.62, 0.62, 0.66, 1.0]}, "seebeck_mass_in_electron_masses": {"300 K": [0.73, 0.74, 0.76, 0.83], "600 K": [0.78, 0.79, 0.82, 0.87], "900 K": [0.83, 0.84, 0.85, 0.9]}, "highest_power_factor_over_relaxation_time_1e10_W_per_m_K2_s": {"300 K": 5.9, "600 K": 15, "900 K": 25}, "doping_at_that_power_factor_per_cm3": {"300 K": 5e+19, "600 K": 2e+20, "900 K": 3e+20}, "seebeck_coefficient_at_that_power_factor_microvolt_per_K": {"300 K": 145, "600 K": 143, "900 K": 156}, "gap_of_these_bands_eV": 1.2}, "structure": {"cell": {"a": 6.853, "b": 15.832, "c": 4.104}, "sites": [["Sr", "2a", 0, 0, 0], ["Sr", "4g", 0.297, 0.2006, 0], ["Ga", "4g", 0.1258, 0.4176, 0], ["P", "4g", 0.219, 0.5634, 0], ["P", "4g", 0.2601, 0.841, 0]], "relaxed_in": "r²SCAN+rVV10", "starting_structure": "a calculated one from the Open Quantum Materials Database"}, "ground_state": {"method": "r²SCAN+rVV10", "program": "dft", "energy_above_hull_meV_per_atom": 25, "magnetic_order": "none"}, "notes_on_the_results": {"notes": ["The bands are r²SCAN's, corrected by a fit to HSE06's own levels at 36 k-points. Near the edges the fit misses a point that is left out of it by about 4 meV, on average.", "The bands have a gap of 1.20 eV, against a gap of 0.80 eV in r²SCAN with spin–orbit coupling.", "The sums count the calculated bands' states within 1.2 eV of the band edges, with BoltzTraP2's limit on the Fermi function's argument (fd._FD_XMAX) set to 60. For the second set, our script finds the mean squared velocity at each energy in bins of 0.005 meV, on up to eight randomly shifted k-meshes.", "BoltzTraP2 interpolated the bands from 301 k-points that symmetry leaves distinct, and misses further points near the edges by about 1 meV. The crystal's lattice planes lie up to 15.8 Å apart, so each k-point near a band edge was put on a line of 16 across the zone, at right angles to those planes. As a check, the sums were repeated with lines of half as many, and with a Fourier series that is smoother from one line to the next, each time with other random shifts. That changes the given tables of Seebeck coefficients and conductivities by 5% or less, with a coefficient's size taken as at least 86 μV/K and at most 500. Any that it changes by over 5%, or doesn't give, is null, as is an axis's coefficient wherever its conductivity is. So is any mass or power factor that rests on one, or itself changes by over 10%, or whose best doping isn't settled.", "The undoped values hang on the gap, and the coefficient above all on the assumption that electrons and holes have the same relaxation time. At 600 and 900 K they hold only for a perfect crystal, since a real one's defects can outnumber so few carriers. At 300 K so few carriers cross the gap that they aren't given.", "The values without an axis are for grains of all orientations side by side. It can conduct under 5% as well along a as it does at best, so the coefficient there is of little use, and a few carriers of the other sign can set it.", "The remaining notes are on the crystal's structure and ground state.", "The crystal lies 25 meV per atom above another structure of this formula, one from the Materials Project in space group C2/c.", "At its size, the gap in r²SCAN+rVV10 is typically 20 to 40% too narrow, by our tests, and can be under half the real one."]}, "run_times": {"this_property": ["r²SCAN single point, 2 runs (18 atoms): 11 s (24 k-points) and 23 s (100 k-points) on 4 vCPUs (AMD EPYC).", "r²SCAN single point with band energies (18 atoms, 48 k-points, bands at 90 k-points): 19 s on 16 vCPUs (AMD EPYC).", "r²SCAN single point with band energies (18 atoms, 48 k-points, bands at 16 k-points): 23 s on 4 vCPUs (AMD EPYC).", "r²SCAN+SOC single point with band energies, 4 runs (18 atoms, 48 k-points): from 21 s (bands at 6 k-points) to 86 s (bands at 27 k-points) on 16 vCPUs, summing to 3.0 min.", "Gaussian-process model of a hybrid's correction to the bands, 3 runs: 1 s each on 4 vCPUs (Intel Xeon), summing to 3 s.", "HSE06+SOC single point with band energies, 3 runs (18 atoms, 12 k-points, light settings): from 96 s to 2.3 min (both of those: bands at 9 k-points) on 32 vCPUs (Intel Xeon), summing to 5.8 min.", "r²SCAN+SOC single point with band energies, 2 runs (18 atoms, 48 k-points, bands at 94 k-points): 79 s to 3.1 min each on 16 vCPUs (Intel Xeon).", "BoltzTraP2, band interpolation and Boltzmann transport, 3 runs (18 atoms, 13 bands): from 9 s (163 irreducible k-points) to 16 s (301 irreducible k-points) on 4 vCPUs (AMD EPYC), summing to 40 s.", "Together these used 5.3 vCPU-hours."]}}